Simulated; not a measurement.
{"formula": "TlCrTeO6", "space_group": "P-31c", "property": "Bader charges", "method": {"name": "r²SCAN, with Bader's analysis of the density", "program": "our DFT code", "known_error": "In our tests on over 100 crystals, our DFT code's and VASP's mean charges of an element differed by 0.01 e in the median, and by about 0.3 e at most, in perchlorates, where our DFT code's match a calculation with all the electrons."}, "notes": ["A Bader charge is not an oxidation state: in a salt it's usually smaller, and in an alloy it also counts how the atoms share the space.", "Our own script averages the atoms' charges, and gives any maximum of the density on a bond between two like atoms of a non-metal or metalloid to those atoms.", "The values leave out spin–orbit coupling.", "The remaining notes are on the crystal's structure and ground state.", "r²SCAN can choose the wrong magnetic order, or give one to a crystal that really has none."], "caution": "The crystal's structure or ground state is in some doubt; see the notes after the results.", "values": {"mean_charges_e": {"Tl": 1.76, "Cr": 1.89, "Te": 3.41, "O": -1.18}, "mean_basin_volumes_Å3": {"Tl": 15.7, "Cr": 7.6, "Te": 8.6, "O": 12.8}}, "structure": {"cell": {"a": 5.147, "c": 9.454}, "sites": [["Tl", "2b", 0, 0, 0], ["Cr", "2c", "1/3", "2/3", 0.25], ["Te", "2d", "2/3", "1/3", 0.25], ["O", "12i", 0.0058, 0.3679, 0.6382]], "relaxed_in": "r²SCAN", "starting_structure": "a calculated one from the Open Quantum Materials Database"}, "ground_state": {"method": "r²SCAN", "program": "our DFT code", "energy_above_hull_meV_per_atom": 0, "magnetic_order": "antiferromagnetic"}, "notes_on_the_results": {"notes": ["The remaining notes are on the crystal's structure and ground state.", "The ground state's band edges weren't searched for again with spin–orbit coupling, so its gap with that may be too wide.", "Without a U, the gap in r²SCAN of a compound with moments on an open d shell can be several times too narrow."]}, "run_times": {"this_property": ["Our DFT code, r²SCAN single point with Bader charges (36 atoms, 128 k-points, spin-polarised): 94 s on 16 vCPUs (Intel Xeon)."]}}